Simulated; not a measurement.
{"formula": "ZrNi4Si2", "space_group": "P4_2/mnm", "property": "plasma frequency and Fermi velocity", "method": {"name": "r²SCAN", "program": "The DFT code and BoltzTraP2 26.3.1", "known_error": "In our tests on 28 metals, its plasma frequencies missed the measured ones by 13% in the median and were mostly too high, most of all in the magnets Fe and FeSn, at 1.7 and 2.6 times the measured."}, "notes": ["BoltzTraP2 interpolated the bands from 768 irreducible k-points. The sums over the Fermi surface are at 300 K, without spin–orbit coupling. The plasma frequency is Drude's, unscreened. All electrons are taken to have one mean free path λ, which isn't calculated. Correlations that make electrons heavier are left out."], "structure": {"cell": {"a": 6.92, "c": 3.645}, "sites": [["Zr", "2a", 0, 0, 0], ["Ni", "8i", 0.1578, 0.5886, 0], ["Si", "4f", 0.2806, 0.2806, 0]], "relaxed_in": "r²SCAN", "starting_structure": "a calculated one from the Alexandria database"}, "values": {"plasma_frequency_eV": 2.91, "rms_fermi_velocity_1e5_m_per_s": 2.41, "resistivity_times_mean_free_path_1e-16_ohm_m2": 15.2, "lowest_plasma_frequency_eV": 2.82, "highest_plasma_frequency_eV": 3.08, "resistivity_times_mean_free_path_along_best_axis_1e-16_ohm_m2": 13.9, "resistivity_times_mean_free_path_along_worst_axis_1e-16_ohm_m2": 16.0}, "ground_state": {"method": "r²SCAN", "program": "dft", "energy_above_hull_meV_per_atom": 45, "magnetic_order": "none"}, "notes_on_the_results": {"notes": ["The plasma frequency is 2.82 eV in the ab plane and 3.08 along c, with a root mean square of 2.91. On their own k-mesh, these sums have 0.70 states per eV and atom at the Fermi level.", "The resistivity times λ is 16.0 × 10⁻¹⁶ Ω m² in the ab plane and 13.9 along c, with a harmonic mean of 15.2."]}, "run_times": {"this_property": ["r²SCAN single point with band energies (14 atoms, 252 k-points, bands at 54 k-points): 30 s on 4 vCPUs (Intel Xeon).", "r²SCAN single point with band energies, 6 runs (14 atoms, 252 k-points): from 9 s (bands at 125 k-points) to 22 s (bands at 320 k-points) on 16 vCPUs, summing to 97 s.", "BoltzTraP2, band interpolation and Boltzmann transport, 4 runs (14 atoms, 10 bands): from 3 s (54 irreducible k-points) to 8 s (768 irreducible k-points) on 4 vCPUs (AMD EPYC), summing to 18 s.", "Together these used 29 vCPU-minutes."]}}